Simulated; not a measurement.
{"formula": "Gd2Al3Ge4", "space_group": "Cmce", "property": "Bader charges", "method": {"name": "r²SCAN, with Bader's analysis of the density", "program": "our DFT code", "known_error": "In our tests on over 100 crystals, our DFT code's and VASP's mean charges of an element differed by 0.01 e in the median, and by about 0.3 e at most, in perchlorates, where our DFT code's match a calculation with all the electrons."}, "notes": ["Sites are numbered by element in the order of the structure's list, and are given only where an element's atoms differ by 0.05 e or more.", "A Bader charge is not an oxidation state: in a salt it's usually smaller, and in an alloy it also counts how the atoms share the space.", "Our own script averages the atoms' charges, and gives any maximum of the density on a bond between two like atoms of a non-metal or metalloid to those atoms.", "Electrons between the atoms, as in an electride, count as an atom's unless the density has a maximum there.", "The remaining notes are on the crystal's structure and ground state.", "r²SCAN can choose the wrong magnetic order in a metal."], "caution": "The crystal's structure or ground state is in some doubt; see the notes after the results.", "values": {"mean_charges_e": {"Gd": 1.49, "Al": 1.47, "Ge": -1.84}, "charges_of_unlike_sites_e": {"Al1": 1.64, "Al2": 1.38, "Ge1": -1.74, "Ge2": -1.95}, "mean_basin_volumes_Å3": {"Gd": 18.0, "Al": 9.6, "Ge": 27.5}}, "structure": {"cell": {"a": 6.039, "b": 14.74, "c": 7.853}, "sites": [["Gd", "8f", 0, 0.1141, 0.4192], ["Al", "4a", 0, 0, 0], ["Al", "8e", 0.25, 0.2842, 0.25], ["Ge", "8e", 0.25, 0.4541, 0.25], ["Ge", "8f", 0, 0.1862, 0.0542]], "relaxed_in": "r²SCAN", "starting_structure": "a calculated one from the Materials Project"}, "ground_state": {"method": "r²SCAN", "program": "our DFT code", "energy_above_hull_meV_per_atom": 45, "magnetic_order": "ferromagnetic", "kind_of_order_is_decided_in_this_method": false}, "notes_on_the_results": {"notes": ["The remaining notes are on the crystal's structure and ground state.", "The magnetic order is undecided, since the lowest states are too close to rank with confidence."]}, "run_times": {"this_property": ["Our DFT code, r²SCAN single point with Bader charges (18 atoms, 300 k-points, spin-polarised): 78 s on 16 vCPUs (AMD EPYC)."]}}